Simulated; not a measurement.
{"series": "Ions by the loss of F from GeFX, in the gas", "what_changes": "the ligand X", "about": "These values are gathered from the members' own records, and the series may have further members that aren't given here. A pair of members is compared in the methods that have both. The methods disagree on it if two put it in opposite orders, each by more than any stated margin, and it's otherwise too close to tell if one is within that margin. Signs are counted likewise. A percentage is null where the mean size is within the margin. Agreement between methods doesn't show that they're right.", "quantities": [{"quantity": "the threshold at 0 K of dissociative attachment, with the electron on what is lost, in eV", "methods_and_checks": ["A threshold is the least energy that an electron has to bring for the parts at rest, with no barrier or resonance calculated, and a negative one means that the step gives out energy. Single points in PySCF, in a triple-zeta basis with diffuse functions (quadruple zeta for CCSD(T)), on ωB97X-D3(BJ) structures, with a shared spin–orbit shift and, unless the value is vertical, zero-point energy. A member may never have been made. Each ion has the lowest form that any start reached. Other isomers weren't searched for, and may lie lower. Thresholds of attachment aren't checked against measurements."], "members": [{"member": "e⁻ + GeHF → GeH + F⁻ (X = H)", "ωB97M-V": 1.94, "PBE0-D3(BJ)": 1.93, "r²SCAN-D4": 1.99, "B2GP-PLYP-D3(BJ)": 1.91, "CCSD(T)": 1.94}, {"member": "e⁻ + GeMeF → GeMe + F⁻ (X = Me)", "ωB97M-V": 2.12, "PBE0-D3(BJ)": 2.09, "r²SCAN-D4": 2.15, "B2GP-PLYP-D3(BJ)": 2.08, "CCSD(T)": 2.12}, {"member": "e⁻ + GeF2 → GeF + F⁻ (X = F)", "ωB97M-V": 2.3, "PBE0-D3(BJ)": 2.28, "r²SCAN-D4": 2.36, "B2GP-PLYP-D3(BJ)": 2.27, "CCSD(T)": 2.32}, {"member": "e⁻ + GeFCl → GeCl + F⁻ (X = Cl)", "ωB97M-V": 2.1, "PBE0-D3(BJ)": 2.08, "r²SCAN-D4": 2.16, "B2GP-PLYP-D3(BJ)": 2.07, "CCSD(T)": 2.1}, {"member": "e⁻ + GeFBr → GeBr + F⁻ (X = Br)", "ωB97M-V": 2.04, "PBE0-D3(BJ)": 2.02, "r²SCAN-D4": 2.1, "B2GP-PLYP-D3(BJ)": 2.0, "CCSD(T)": 2.03}, {"member": "e⁻ + GeFI → GeI + F⁻ (X = I)", "ωB97M-V": 1.93, "PBE0-D3(BJ)": 1.92, "r²SCAN-D4": 1.99, "B2GP-PLYP-D3(BJ)": 1.89, "CCSD(T)": 1.92}, {"member": "e⁻ + GeF(NH2) → Ge(NH2) + F⁻ (X = NH2, amido)", "ωB97M-V": 2.18, "PBE0-D3(BJ)": 2.14, "r²SCAN-D4": 2.2, "B2GP-PLYP-D3(BJ)": 2.14, "CCSD(T)": 2.18}, {"member": "e⁻ + GeF(hmds) → Ge(hmds) + F⁻ (X = hmds, bis(trimethylsilyl)amido)", "ωB97M-V": 2.24, "PBE0-D3(BJ)": 2.17, "r²SCAN-D4": 2.25, "B2GP-PLYP-D3(BJ)": 2.18}, {"member": "e⁻ + GeF(OH) → Ge(OH) + F⁻ (X = OH, hydroxo)", "ωB97M-V": 2.34, "PBE0-D3(BJ)": 2.31, "r²SCAN-D4": 2.37, "B2GP-PLYP-D3(BJ)": 2.3, "CCSD(T)": 2.34}, {"member": "e⁻ + GeF(dmamp) → Ge(dmamp) + F⁻ (X = dmamp, 1-dimethylamino-2-methyl-2-propoxo)", "ωB97M-V": 2.44, "PBE0-D3(BJ)": 2.32, "r²SCAN-D4": 2.41, "B2GP-PLYP-D3(BJ)": 2.37}], "agreement": {"margin": 0.05, "all methods": {"on_each_member's_sign": {"agree": 10, "disagree": 0}, "on_each_pair's_order": {"agree": 36, "disagree": 0, "too_close_to_tell": 9}}, "PBE0-D3(BJ) against ωB97M-V": {"on_each_member's_sign": {"agree": 10, "disagree": 0}, "on_each_pair's_order": {"agree": 38, "disagree": 0, "too_close_to_tell": 7}, "mean_difference": -0.037, "mean_absolute_difference_as_percent_of_the_mean_size": 1.7, "mean_absolute_difference_in_changes_between_members_as_percent_of_their_mean_size": 16.9}, "r²SCAN-D4 against ωB97M-V": {"on_each_member's_sign": {"agree": 10, "disagree": 0}, "on_each_pair's_order": {"agree": 36, "disagree": 0, "too_close_to_tell": 9}, "mean_difference": 0.035, "mean_absolute_difference_as_percent_of_the_mean_size": 1.9, "mean_absolute_difference_in_changes_between_members_as_percent_of_their_mean_size": 16.0}, "B2GP-PLYP-D3(BJ) against ωB97M-V": {"on_each_member's_sign": {"agree": 10, "disagree": 0}, "on_each_pair's_order": {"agree": 41, "disagree": 0, "too_close_to_tell": 4}, "mean_difference": -0.042, "mean_absolute_difference_as_percent_of_the_mean_size": 1.9, "mean_absolute_difference_in_changes_between_members_as_percent_of_their_mean_size": 6.8}, "CCSD(T) against ωB97M-V": {"on_each_member's_sign": {"agree": 8, "disagree": 0}, "on_each_pair's_order": {"agree": 25, "disagree": 0, "too_close_to_tell": 3}, "mean_difference": 0.0, "mean_absolute_difference_as_percent_of_the_mean_size": 0.2, "mean_absolute_difference_in_changes_between_members_as_percent_of_their_mean_size": 5.1}}}, {"quantity": "the threshold at 0 K of dissociative ionisation, in eV", "methods_and_checks": ["A threshold is the least energy that an electron has to bring for the parts at rest, with no barrier or resonance calculated, and a negative one means that the step gives out energy. Single points in PySCF, in a triple-zeta basis with diffuse functions (quadruple zeta for CCSD(T)), on ωB97X-D3(BJ) structures, with a shared spin–orbit shift and, unless the value is vertical, zero-point energy. A member may never have been made. Each ion has the lowest form that any start reached. Other isomers weren't searched for, and may lie lower. The check that follows covers only the members that are marked as within it. On 16 measured thresholds of dissociative ionisation (of halomethanes, three hydrides and three carbonyls), ωB97M-V is off by a mean of 0.25 eV (2.1%), which passes the limit of 3% that was set beforehand, as do its trends."], "members": [{"member": "e⁻ + GeHF → GeH⁺ + F + 2 e⁻ (X = H)", "ωB97M-V": 12.96, "PBE0-D3(BJ)": 12.99, "r²SCAN-D4": 13.27, "B2GP-PLYP-D3(BJ)": 13.0, "CCSD(T)": 13.05}, {"member": "e⁻ + GeMeF → GeMe⁺ + F + 2 e⁻ (X = Me)", "ωB97M-V": 12.35, "PBE0-D3(BJ)": 12.33, "r²SCAN-D4": 12.56, "B2GP-PLYP-D3(BJ)": 12.39, "CCSD(T)": 12.47}, {"member": "e⁻ + GeF2 → GeF⁺ + F + 2 e⁻ (X = F)", "ωB97M-V": 13.06, "PBE0-D3(BJ)": 13.07, "r²SCAN-D4": 13.28, "B2GP-PLYP-D3(BJ)": 13.1, "CCSD(T)": 13.16}, {"member": "e⁻ + GeFCl → GeCl⁺ + F + 2 e⁻ (X = Cl)", "ωB97M-V": 12.75, "PBE0-D3(BJ)": 12.72, "r²SCAN-D4": 12.92, "B2GP-PLYP-D3(BJ)": 12.76, "CCSD(T)": 12.82}, {"member": "e⁻ + GeFBr → GeBr⁺ + F + 2 e⁻ (X = Br)", "ωB97M-V": 12.63, "PBE0-D3(BJ)": 12.58, "r²SCAN-D4": 12.78, "B2GP-PLYP-D3(BJ)": 12.61, "CCSD(T)": 12.68}, {"member": "e⁻ + GeFI → GeI⁺ + F + 2 e⁻ (X = I)", "ωB97M-V": 12.47, "PBE0-D3(BJ)": 12.39, "r²SCAN-D4": 12.57, "B2GP-PLYP-D3(BJ)": 12.39, "CCSD(T)": 12.45}, {"member": "e⁻ + GeF(NH2) → Ge(NH2)⁺ + F + 2 e⁻ (X = NH2, amido)", "ωB97M-V": 12.27, "PBE0-D3(BJ)": 12.26, "r²SCAN-D4": 12.47, "B2GP-PLYP-D3(BJ)": 12.3, "CCSD(T)": 12.37}, {"member": "e⁻ + GeF(hmds) → Ge(hmds)⁺ + F + 2 e⁻ (X = hmds, bis(trimethylsilyl)amido)", "ωB97M-V": 11.2, "PBE0-D3(BJ)": 11.05, "r²SCAN-D4": 11.26, "B2GP-PLYP-D3(BJ)": 11.17}, {"member": "e⁻ + GeF(OH) → Ge(OH)⁺ + F + 2 e⁻ (X = OH, hydroxo)", "ωB97M-V": 12.45, "PBE0-D3(BJ)": 12.44, "r²SCAN-D4": 12.63, "B2GP-PLYP-D3(BJ)": 12.47, "CCSD(T)": 12.56}, {"member": "e⁻ + GeF(dmamp) → Ge(dmamp)⁺ + F + 2 e⁻ (X = dmamp, 1-dimethylamino-2-methyl-2-propoxo)", "ωB97M-V": 10.89, "PBE0-D3(BJ)": 10.74, "r²SCAN-D4": 10.94, "B2GP-PLYP-D3(BJ)": 10.8}], "agreement": {"margin": 0.05, "all methods": {"on_each_member's_sign": {"agree": 10, "disagree": 0}, "on_each_pair's_order": {"agree": 42, "disagree": 0, "too_close_to_tell": 3}}, "PBE0-D3(BJ) against ωB97M-V": {"on_each_member's_sign": {"agree": 10, "disagree": 0}, "on_each_pair's_order": {"agree": 44, "disagree": 0, "too_close_to_tell": 1}, "mean_difference": -0.046, "mean_absolute_difference_as_percent_of_the_mean_size": 0.4, "mean_absolute_difference_in_changes_between_members_as_percent_of_their_mean_size": 9.2}, "r²SCAN-D4 against ωB97M-V": {"on_each_member's_sign": {"agree": 10, "disagree": 0}, "on_each_pair's_order": {"agree": 42, "disagree": 0, "too_close_to_tell": 3}, "mean_difference": 0.165, "mean_absolute_difference_as_percent_of_the_mean_size": 1.3, "mean_absolute_difference_in_changes_between_members_as_percent_of_their_mean_size": 11.9}, "B2GP-PLYP-D3(BJ) against ωB97M-V": {"on_each_member's_sign": {"agree": 10, "disagree": 0}, "on_each_pair's_order": {"agree": 43, "disagree": 0, "too_close_to_tell": 2}, "mean_difference": -0.004, "mean_absolute_difference_as_percent_of_the_mean_size": 0.3, "mean_absolute_difference_in_changes_between_members_as_percent_of_their_mean_size": 7.2}, "CCSD(T) against ωB97M-V": {"on_each_member's_sign": {"agree": 8, "disagree": 0}, "on_each_pair's_order": {"agree": 26, "disagree": 0, "too_close_to_tell": 2}, "mean_difference": 0.0775, "mean_absolute_difference_as_percent_of_the_mean_size": 0.7, "mean_absolute_difference_in_changes_between_members_as_percent_of_their_mean_size": 14.3}}}, {"quantity": "the threshold at 0 K of dissociative attachment, with the electron on what remains, in eV", "methods_and_checks": ["A threshold is the least energy that an electron has to bring for the parts at rest, with no barrier or resonance calculated, and a negative one means that the step gives out energy. Single points in PySCF, in a triple-zeta basis with diffuse functions (quadruple zeta for CCSD(T)), on ωB97X-D3(BJ) structures, with a shared spin–orbit shift and, unless the value is vertical, zero-point energy. A member may never have been made. Each ion has the lowest form that any start reached. Other isomers weren't searched for, and may lie lower. Thresholds of attachment aren't checked against measurements."], "members": [{"member": "e⁻ + GeHF → GeH⁻ + F (X = H)", "ωB97M-V": 4.22, "PBE0-D3(BJ)": 3.93, "r²SCAN-D4": 3.93, "B2GP-PLYP-D3(BJ)": 4.19, "CCSD(T)": 4.12}, {"member": "e⁻ + GeMeF → GeMe⁻ + F (X = Me)", "ωB97M-V": 4.74, "PBE0-D3(BJ)": 4.46, "r²SCAN-D4": 4.47, "B2GP-PLYP-D3(BJ)": 4.69, "CCSD(T)": 4.63}, {"member": "e⁻ + GeF2 → GeF⁻ + F (X = F)", "ωB97M-V": 4.73, "PBE0-D3(BJ)": 4.46, "r²SCAN-D4": 4.53, "B2GP-PLYP-D3(BJ)": 4.7, "CCSD(T)": 4.7}, {"member": "e⁻ + GeFCl → GeCl⁻ + F (X = Cl)", "ωB97M-V": 4.21, "PBE0-D3(BJ)": 3.98, "r²SCAN-D4": 4.05, "B2GP-PLYP-D3(BJ)": 4.18, "CCSD(T)": 4.15}, {"member": "e⁻ + GeFBr → GeBr⁻ + F (X = Br)", "ωB97M-V": 4.06, "PBE0-D3(BJ)": 3.83, "r²SCAN-D4": 3.91, "B2GP-PLYP-D3(BJ)": 4.03, "CCSD(T)": 3.98}, {"member": "e⁻ + GeFI → GeI⁻ + F (X = I)", "ωB97M-V": 3.81, "PBE0-D3(BJ)": 3.61, "r²SCAN-D4": 3.69, "B2GP-PLYP-D3(BJ)": 3.81, "CCSD(T)": 3.74}, {"member": "e⁻ + GeF(NH2) → Ge(NH2)⁻ + F (X = NH2, amido)", "ωB97M-V": 5.36, "PBE0-D3(BJ)": 5.08, "r²SCAN-D4": 5.14, "B2GP-PLYP-D3(BJ)": 5.33, "CCSD(T)": 5.29}, {"member": "e⁻ + GeF(hmds) → Ge(hmds)⁻ + F (X = hmds, bis(trimethylsilyl)amido)", "ωB97M-V": 4.79, "PBE0-D3(BJ)": 4.52, "r²SCAN-D4": 4.58, "B2GP-PLYP-D3(BJ)": 4.75}, {"member": "e⁻ + GeF(OH) → Ge(OH)⁻ + F (X = OH, hydroxo)", "ωB97M-V": 5.14, "PBE0-D3(BJ)": 4.86, "r²SCAN-D4": 4.92, "B2GP-PLYP-D3(BJ)": 5.11, "CCSD(T)": 5.08}, {"member": "e⁻ + GeF(dmamp) → Ge(dmamp)⁻ (rearranged) + F (X = dmamp, 1-dimethylamino-2-methyl-2-propoxo)", "note": "Ge(dmamp)⁻ has 1 stretched or broken Ge–N bond (4.86 Å). So this value isn't comparable with an intact ion's.", "ωB97M-V": 5.65, "PBE0-D3(BJ)": 5.37, "r²SCAN-D4": 5.43, "B2GP-PLYP-D3(BJ)": 5.66}], "agreement": {"margin": 0.05, "all methods": {"on_each_member's_sign": {"agree": 10, "disagree": 0}, "on_each_pair's_order": {"agree": 40, "disagree": 0, "too_close_to_tell": 5}}, "PBE0-D3(BJ) against ωB97M-V": {"on_each_member's_sign": {"agree": 10, "disagree": 0}, "on_each_pair's_order": {"agree": 42, "disagree": 0, "too_close_to_tell": 3}, "mean_difference": -0.261, "mean_absolute_difference_as_percent_of_the_mean_size": 5.6, "mean_absolute_difference_in_changes_between_members_as_percent_of_their_mean_size": 4.5}, "r²SCAN-D4 against ωB97M-V": {"on_each_member's_sign": {"agree": 10, "disagree": 0}, "on_each_pair's_order": {"agree": 40, "disagree": 0, "too_close_to_tell": 5}, "mean_difference": -0.206, "mean_absolute_difference_as_percent_of_the_mean_size": 4.4, "mean_absolute_difference_in_changes_between_members_as_percent_of_their_mean_size": 8.6}, "B2GP-PLYP-D3(BJ) against ωB97M-V": {"on_each_member's_sign": {"agree": 10, "disagree": 0}, "on_each_pair's_order": {"agree": 41, "disagree": 0, "too_close_to_tell": 4}, "mean_difference": -0.026, "mean_absolute_difference_as_percent_of_the_mean_size": 0.6, "mean_absolute_difference_in_changes_between_members_as_percent_of_their_mean_size": 2.6}, "CCSD(T) against ωB97M-V": {"on_each_member's_sign": {"agree": 8, "disagree": 0}, "on_each_pair's_order": {"agree": 26, "disagree": 0, "too_close_to_tell": 2}, "mean_difference": -0.0725, "mean_absolute_difference_as_percent_of_the_mean_size": 1.6, "mean_absolute_difference_in_changes_between_members_as_percent_of_their_mean_size": 4.5}}}]}